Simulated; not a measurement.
{"formula": "C12H18", "space_group": "P-1", "property": "spin–orbit splittings at the band edges", "method": {"name": "r²SCAN with spin–orbit coupling", "program": "dft", "known_error": "In our tests on 11 semiconductors with no atom heavier than tellurium, r²SCAN's split-off energies were typically 5% under the measured ones (in Carrier and Wei, arXiv:cond-mat/0403409), while its gaps are usually too narrow, and its spin splittings have had only one test against measurement (Sakano et al., arXiv:1205.3005)."}, "notes": ["The bands, and so the gap, were made self-consistent with spin–orbit coupling, with no atom moved.", "The crystal has an inversion, which with time reversal keeps every level twofold, so no band's spins are split.", "Coordinates of k are in the reciprocal axes of the conventional cell.", "The remaining notes are on the crystal's structure and ground state.", "In a crystal of molecules, the gap in r²SCAN+rVV10 was typically 35 to 45% narrower than by G₀W₀ in our tests."], "values": {"r²SCAN_gap_without_the_coupling_eV": 4.13, "r²SCAN_gap_with_the_coupling_eV": 4.13, "valence_top_at": "Γ", "conduction_bottom_at": "zone-boundary point k = (0, 0.5, −0.5)", "valence_spin_splitting_meV": 0, "valence_spin_splitting_coefficient_α_eV_Å": 0, "conduction_spin_splitting_meV": 0, "conduction_spin_splitting_coefficient_α_eV_Å": 0}, "structure": {"cell": {"a": 5.17, "b": 5.977, "c": 7.946, "alpha": 104.52, "beta": 100.06, "gamma": 101.01}, "sites": [["C", "2i", 0.0669, 0.118, 0.1841], ["C", "2i", 0.1201, 0.8156, 0.9326], ["C", "2i", 0.1518, 0.2557, 0.3798], ["C", "2i", 0.1816, 0.9296, 0.117], ["C", "2i", 0.2626, 0.6276, 0.8615], ["C", "2i", 0.3672, 0.8451, 0.242], ["H", "2i", 0.02, 0.1857, 0.4587], ["H", "2i", 0.1474, 0.4418, 0.3992], ["H", "2i", 0.1644, 0.4509, 0.8672], ["H", "2i", 0.271, 0.6114, 0.723], ["H", "2i", 0.3574, 0.2532, 0.4391], ["H", "2i", 0.324, 0.882, 0.3743], ["H", "2i", 0.3441, 0.6532, 0.1922], ["H", "2i", 0.4712, 0.6727, 0.9389], ["H", "2i", 0.4185, 0.0701, 0.7418]], "relaxed_in": "r²SCAN+rVV10", "starting_structure": "a measured one from the Crystallography Open Database"}, "ground_state": {"method": "r²SCAN+rVV10", "program": "dft", "energy_above_hull_meV_per_atom": 66, "magnetic_order": "none"}, "notes_on_the_results": {"notes": ["Without the coupling, neither edge is a threefold level that lies clear of the other bands, so no split-off energy is given.", "The remaining notes are on the crystal's structure and ground state.", "Its volume ends 7% smaller than in the measured structure from which it began. The calculation leaves out thermal and zero-point expansion."]}, "run_times": {"this_property": ["r²SCAN single point, 2 runs (30 atoms): 4 s (48 k-points) and 9 s (210 k-points) on 16 vCPUs (AMD EPYC).", "r²SCAN single point with band energies, 3 runs (30 atoms, 48 k-points): from 7 s (bands at 153 k-points) to 8 s (bands at 37 k-points) on 16 vCPUs (AMD EPYC), summing to 22 s.", "r²SCAN+SOC single point with band energies (30 atoms, 48 k-points, with a search for the band edges over many further k-points): 11 s on 16 vCPUs (AMD EPYC).", "Together these used 12 vCPU-minutes."]}}